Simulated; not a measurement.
{"formula": "Sr6Ca2La", "space_group": "P-1", "property": "relaxed structure and formation energy", "method": {"name": "r²SCAN", "program": "dft", "known_error": "On alloys and other crystals with few anions or none in our tests, it missed measured formation enthalpies by 0.05 eV per atom and volumes by 1.5% on average. Its competing phases and elements may have used any of our builds. Put on one zero, their energies agreed within 0.13 meV per atom in nine of ten, but about one magnetic run in fifty ended in another state."}, "notes": ["DFT took every step of the relaxation. No distortion of lower symmetry was looked for, except any that an order of spins or orbitals brings, so the crystal may be unstable against one.", "The hull is built from a list of measured and predicted phases of these elements, in the same method. Most of those were relaxed by a learned potential and then loosely by DFT, which in a few left the potential's cell as it was.", "The states at the Fermi level are averaged over about 0.1 eV.", "A label such as Sr1 counts that element's sites, in the structure's order.", "Our list of phases has no other structure of this formula, so none was compared.", "r²SCAN can give a metal moments that are too large, or that the real one lacks, and can choose the wrong order."], "caution": "Some of these results are doubtful; see the notes after them.", "values": {"formation_energy_eV_per_atom": 0.03, "energy_above_hull_meV_per_atom": 37, "cohesive_energy_eV_per_atom": 2.07, "band_gap_eV": 0.0, "states_at_fermi_level_per_eV_per_atom": 0.8, "unenhanced_sommerfeld_coefficient_mJ_per_K2_per_mol_of_atoms": 1.88, "density_g_per_cm3": 2.7, "volume_Å3_per_atom": 50.93, "magnetic_order": "ferromagnetic", "kind_of_order_is_decided_in_this_method": false, "net_moment_μB_per_formula_unit": 0.23, "dimensions_of_bonding": 3, "is_polar": false, "nearest_neighbours_Å": {"Ca–La": 4.04, "Sr–Sr": 4.04, "Sr–Ca": 4.05, "Sr–La": 4.05}, "neighbours": {"Sr1 and Sr5": "8 Sr at 4.04 to 4.32 Å, 3 Ca at 4.12 to 4.20 Å and 1 La at 4.11 to 4.19 Å [anticuboctahedron]", "Sr2 and Sr6": "4 Ca at 4.06 to 4.30 Å, 1 La at 4.05 to 4.09 Å and 7 Sr at 4.13 to 4.25 Å [anticuboctahedron]", "Sr3": "3 La (1 at 4.05, 1 at 4.10 and 1 at 4.25 Å), 2 Ca at 4.05 and 4.06 Å and 7 Sr at 4.13 to 4.26 Å [anticuboctahedron]", "Sr4": "8 Sr at 4.04 to 4.29 Å, 2 Ca at 4.11 and 4.15 Å and 2 La at 4.14 and 4.18 Å [anticuboctahedron]", "Ca1": "2 La at 4.04 and 4.13 Å, 9 Sr at 4.05 to 4.30 Å and 1 Ca at 4.22 Å [anticuboctahedron]", "Ca2": "9 Sr at 4.08 to 4.27 Å, 2 Ca at 4.10 and 4.22 Å and 1 La at 4.16 Å [anticuboctahedron]", "La": "3 Ca (1 at 4.04, 1 at 4.13 and 1 at 4.16 Å) and 9 Sr at 4.05 to 4.25 Å [anticuboctahedron]"}, "energy_above_that_mixture_meV_per_atom": 37}, "structure": {"cell": {"a": 7.982, "b": 10.696, "c": 12.49, "alpha": 112.48, "beta": 105.44, "gamma": 97.52}, "sites": [["Sr", "2i", 0.0492, 0.3089, 0.2788], ["Sr", "2i", 0.0646, 0.3062, 0.94], ["Sr", "2i", 0.2704, 0.0273, 0.3935], ["Sr", "2i", 0.2849, 0.0258, 0.0545], ["Sr", "2i", 0.3807, 0.6432, 0.6117], ["Sr", "2i", 0.4011, 0.6414, 0.276], ["Ca", "2i", 0.057, 0.2996, 0.6102], ["Ca", "2i", 0.3909, 0.6394, 0.9471], ["La", "2i", 0.2767, 0.03, 0.7196]], "relaxed_in": "r²SCAN", "before_relaxation": {"source": "a calculated one from the Alexandria database", "space_group": "Fmmm", "cell": {"a": 6.407, "b": 14.2, "c": 19.229}, "sites": [["Sr", "8h", 0, 0.3385, 0], ["Sr", "16m", 0, 0.1587, 0.1659], ["Ca", "8i", 0, 0, 0.3382], ["La", "4a", 0, 0, 0]]}}, "notes_on_the_results": {"notes": ["Opposed spins lay about as low or lower in the rougher runs, and that order may not have been relaxed in the structure by which parallel spins then gained, so the kind of order isn't decided.", "The crystal's relaxation began in space group Fmmm with 9 atoms in the primitive cell, and didn't keep that symmetry.", "Started from a learned potential's guess instead, DFT relaxes the crystal into another form, which isn't clearly lower.", "The formation energy is relative to fcc Sr (ferromagnetic in r²SCAN, unlike the real metal; the moments lower that metal by about 8 meV per Sr atom), fcc Ca and double hcp La."]}, "run_times": {"relaxation_and_ground_state": ["The learned potential PET-MAD, first guess at the structure, which DFT may not use (9 atoms): 11 s on 4 vCPUs (AMD EPYC).", "r²SCAN single point, 12 runs: from 14 s (9 atoms, 81 k-points, light settings) to 2.1 min (9 atoms, 96 k-points, spin-polarised, light settings) on 4 vCPUs (AMD EPYC), summing to 10 min.", "r²SCAN single point, 14 runs (spin-polarised): from 18 s (18 atoms, 40 k-points, light settings) to 9.6 min (36 atoms, 48 k-points, light settings) on 16 vCPUs (AMD EPYC), summing to 26 min.", "r²SCAN relaxation, 23 runs: from 11 s (9 atoms, 192 k-points, 2 steps) to 64 min (36 atoms, 56 k-points, spin-polarised, 5 steps) on 16 vCPUs (AMD EPYC), summing to 2.7 h.", "r²SCAN relaxation, 2 runs (18 atoms, 45 k-points, spin-polarised): 78 min (21 steps) and 86 min (20 steps) on 32 vCPUs (AMD EPYC).", "r²SCAN relaxation, 2 runs (9 atoms): 1.9 min (192 k-points, 2 steps) and 2.5 min (81 k-points, 8 steps) on 16 vCPUs (AMD EPYC).", "r²SCAN single point (18 atoms, 96 k-points, spin-polarised): 11 min on 32 vCPUs (Intel Xeon).", "r²SCAN single point with band energies (18 atoms, 112 k-points, bands at 184 k-points, spin-polarised): 6.1 min on 16 vCPUs (AMD EPYC).", "Together these used 147 vCPU-hours."]}}